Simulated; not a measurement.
{"formula": "Nb3Mo2Ru", "space_group": "Cmmm", "property": "optical response and colour of a metal", "method": {"name": "r²SCAN", "program": "dft", "known_error": "In our tests on 21 metals, its reflectance near 633 nm missed the measured one by 4 percentage points in the median, but by 19 to 28 in copper, TiN and AuAl₂, and in an earlier test by 38 in VN."}, "notes": ["The spectrum is that of independent particles, without local fields or spin–orbit coupling. The free electrons' damping isn't calculated, but taken as 0.1 eV. The transitions between bands are smeared by 0.1 eV, and their lifetimes, which would smooth peaks and dips, are left out.", "A reflectance is a flat surface's at normal incidence, and the colour is that of its mirror reflection in daylight. They and ε are means over polarisations. The film is free-standing and has that mean ε, and the sunlight is AM1.5G. The sphere is far smaller than the wavelength, and a value for a range is a mean over photon energy.", "The lowest plasmon is taken as the first energy at which ε₁ rises through zero with an ε₂ under 2, or under 5 if that zero is sharp. The strongest peak of energy loss can lie far higher. Over 8 eV ε₁ often grazes zero, so the plasmon can be many eV wide, and another zero could have counted. Its energy hasn't been tested against measurement."], "structure": {"cell": {"a": 4.52, "b": 13.595, "c": 6.395}, "sites": [["Nb", "4k", 0, 0, 0.2501], ["Nb", "8n", 0, 0.3332, 0.2489], ["Mo", "2b", 0.5, 0, 0], ["Mo", "2c", 0.5, 0, 0.5], ["Mo", "4i", 0, 0.1676, 0], ["Ru", "4j", 0, 0.1679, 0.5]], "relaxed_in": "r²SCAN", "starting_structure": "a calculated one from the Alexandria database"}, "values": {"unscreened_plasma_energy_of_free_electrons_eV": 5.31, "least_unscreened_plasma_energy_over_polarisations_eV": 5.25, "polarisation_of_plasmon_and_onset": "none, as they are those of the mean ε", "lowest_plasmon_eV": 10.82, "interband_onset_eV": null, "reflectance_percent": {"450 nm": 58, "550 nm": 62, "633 nm": 65, "650 nm": 66}, "permittivity_at_633_nm": {"ε1": -6.7, "ε2": 34}, "interband_ε2": {"0.5 eV": 69, "0.75 eV": 39, "1 eV": 35, "1.25 eV": 43, "1.5 eV": 54, "2 eV": 33, "3 eV": 23, "5 eV": 19}, "plasmonic_quality_−ε1/ε2_at_633_nm": 0.19, "colour_CIELAB": {"L*": 83, "a*": 1, "b*": 4, "C*": 4}, "sunlight_absorbed_by_an_opaque_piece_percent": 35, "daylight_through_a_10_nm_film_percent": 14, "width_of_hyperbolic_range_eV": 0.0, "absorption_of_a_small_sphere_in_water_um2_per_um3": {"400 to 700 nm": 9.7, "700 to 1350 nm": 3.0}, "mean_interband_ε2_from_800_to_2500_nm": 45}, "ground_state": {"method": "r²SCAN", "program": "dft", "energy_above_hull_meV_per_atom": 3, "magnetic_order": "none"}, "notes_on_the_results": {"notes": ["The free electrons' plasma energy is 5.31 eV (5.3 along a, 5.3 along b and 5.4 along c). The mean ε₁ first rises through zero at 1.02 eV, but with an ε₂ of 38 that is too damped to count as a plasmon. The lowest zero that is sharp, or has little loss, is the plasmon at 10.82 eV.", "Up to 8 eV, the mean ε₂ of the transitions between bands has a local peak of 54 at 1.5 eV. It is already over 1 at 0.3 eV, the lowest energy that is looked at, so no onset is given. A clear window, in which it stays under 1 just above the plasmon, is looked for only where the plasmon lies under 5 eV.", "The absorption of a small sphere of it in water has no strong, clear peak between 0.5 and 5 eV, but rises to 27 μm² per μm³ by 5 eV. The sphere's plasmon needs ε₁ near −3.5 and a small ε₂.", "From 3.11 eV to 3.39 eV, ε₁ is negative for one polarisation and positive for another. But to count as hyperbolic it has to be larger in size than ε₂ in both, and no such range is 0.05 eV wide. Within that stretch it comes nearest at 3.36 eV, where ε is −0.24 + 23i along a, 0.15 + 23i along b and 0.26 + 22i along c."]}, "run_times": {"this_property": ["r²SCAN single point with independent-particle optics (12 atoms, 320 k-points, 80-point k-mesh for the optics, 204 bands, k·p interpolation between the k-points): 2.7 min on 4 vCPUs (AMD EPYC)."]}}